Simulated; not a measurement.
{"property": "cleavage", "host": "WC", "host_structure": "WC-type", "plane": "(0 1 -1 2)", "series": ["The cleavage of WC-type WC", "The cleavage of WC-type crystals on (0 1 -1 2)"], "definition": "The work of separation is the energy to part the crystal at a cut, per unit area, and so is the sum of the two new faces' energies. The rigid one moves the two sides apart with no atom relaxed, and the traction is its slope with the opening. The cut is the one with the lowest relaxed work that was found in the plane's own cell, and the lowest work also counts any wider cell that was searched. Griffith's toughness is the stress intensity at which a sharp mode-I crack on this plane releases the lowest work, by anisotropic elasticity in plane strain. It is given as a range over the directions of the crack's front. It leaves out lattice trapping and plastic flow, so a ductile metal's real toughness is far higher. The z axis is the plane's normal, so a slab's upper face is (0 1 -1 2).", "method": "r²SCAN in VASP 6.6.1 (a patched build), on 26 atoms that are 16.1 Å thick, in a cell of 2.91 × 5.79 Å, with about 12.5 Å of vacuum once they're apart. The learned potential PET-MAD ranked 4 cuts of the plane's own cell, and searched the lowest for other forms, in 176 relaxations from shakes and bursts of heat. It searched 3 doubled cells likewise, for reconstructions and stepped cuts, in 1302 more. r²SCAN then relaxed the starts that are listed, and every value and structure here is DFT's. No atom was added or removed, and a reconstruction of a longer period would be missed. Proposed forms in which a layer peels off were left out, since in a metastable crystal they begin another phase. So were clean faces on which the search's heat or hard shakes had put an atom on another element's site, or sunk one metal below another, which takes diffusion. The slab's middle, with 8 of its atoms, was held as in the crystal. The rest was relaxed on 48 k-points, and the energy is on 128 k-points, with Methfessel–Paxton smearing of 0.2 eV and, where its faces differ, a dipole correction. A relaxation had that only if the slab has a gap and its two vacuum levels differ by over 1 eV. The closed cell has the same points in the plane, and its cut was opened by lengthening its third vector, with fewer points along that as it opens, which can move the curve's tail by up to 3% of the work. All values are from plane waves to 600 eV and the PAW datasets W_sv_GW and C_GW_new. Stresses were corrected for the basis's Pulay stress. Moments, parallel on each face, were tried on any d elements among the atoms that lose bonds, and then also on any C or N that loses about three or more. A magnetic state is given if it's over 4 meV lower, so where moments are just setting in, a traction can be too high by a few per cent of the peak. PBEsol, RPBE and r²SCAN+rVV10 repeated the key energies, and the traction at r²SCAN's peak, as single points on its structures, strained to their own lattices, but for r²SCAN+rVV10, which is on r²SCAN's. The other functionals had the starting moments of r²SCAN's magnetic states, and tried no others. Bader's charges are from critic2. Neighbours are listed out to 2.68 Å, or to 1.22 times the nearest one's distance if that is more, and gaps are those on the k-mesh. There is no spin–orbit coupling, zero-point motion or temperature.", "known_errors": "The main method missed its check against published measurements, most of them taken from abstracts or at second hand: Griffith's toughness was off by 64% (1.3 MPa√m) at the median of 12 measured planes of metallic crystals, and too low in 9, as plastic flow adds to the real one, and the order was right in 60% of the pairs whose measurements differ by over 30%. The plane of lowest toughness was one that is seen to cleave most readily in 36 of 47 crystals. In a sample of planes, a finer k-mesh or a thicker slab moved the work by under 1%, but by 3% where a face reconstructs deeply. Single points in a second code, our DFT code, on the same structures gave most works within 2%, and all within about 4%. With dispersion a slab still attracts its images: twice the vacuum raised such functionals' works by up to 0.013 J/m², which is 3% of a layered crystal's. A harder search of the wider cells was then added wherever a wider form competes, except in metallic elements, but such a plane may have a still lower one. The traction is that of the cut of the lowest rigid work, and on the learned potential another cut's peak is over 10% lower in 4% of planes.", "doubts": ["Some of these results are doubtful; see the notes after them."], "rigid_work_of_separation_J_per_m2": {"r2SCAN": 10.73, "PBEsol": 11.01, "RPBE": 9.47, "r2SCAN+rVV10": 11.53}, "relaxed_work_of_separation_J_per_m2": {"r2SCAN": 8.49, "PBEsol": 8.85, "RPBE": 7.47, "r2SCAN+rVV10": 9.29}, "relaxed_work_of_separation_in_a_wider_cell_J_per_m2": {"r2SCAN": 8.06, "PBEsol": 8.49, "RPBE": 7.02, "r2SCAN+rVV10": 8.87}, "agreement_on_the_lowest_work": "The methods span 1.85 J/m², or 23% of their mean size.", "peak_traction_GPa": {"r2SCAN": 83.3, "PBEsol": 84.6, "RPBE": 75.8, "r2SCAN+rVV10": 85.3}, "agreement_on_the_traction": "The methods span 9.5 GPa, or 12% of their mean size.", "opening_at_the_peak_r2SCAN_ang": 0.53, "Griffith_toughness_r2SCAN_MPa_sqrt_m": [2.54, 2.59], "stiffness_along_the_normal_r2SCAN_GPa": 916, "cut": {"bonds_broken_in_the_cell": "6 W–C of 2.20 Å", "outermost_atoms": "1 C on the upper face and 1 W on the lower", "gap_between_its_atomic_planes_ang": 0.41, "bonds_broken_per_nm2": 35.6, "rigid_work_per_broken_bond_r2SCAN_eV": 1.88}, "perfect_crystal_r2SCAN": {"space_group": "P-6m2 (187)", "conventional_cell_to_which_the_indices_refer": {"a_ang": 2.912, "c_ang": 2.836, "gamma": 120.0}, "atoms": [{"element": "W", "neighbours_ang": "6 C at 2.199", "bader_charge_e": 1.45}, {"element": "C", "neighbours_ang": "6 W at 2.199", "bader_charge_e": -1.45}]}, "rigid_opening_r2SCAN": {"columns": ["opening_ang", "energy_J_per_m2", "traction_GPa", "largest_moment_muB"], "rows": ["0 | 0.0 | 0.0 | –", "0.15 | 0.386 | 47.3 | –", "0.3 | 1.306 | 72.5 | –", "0.45 | 2.481 | 82.3 | –", "0.53 | 3.145 | 83.3 | –", "0.6 | 3.726 | 82.6 | –", "0.8 | 5.306 | 74.4 | –", "1.05 | 6.96 | 57.2 | –", "1.4 | 8.528 | 33.5 | –", "1.9 | 9.661 | 14.8 | –", "2.6 | 10.305 | 5.58 | 0.37", "3.6 | 10.609 | 1.42 | 0.44", "apart | 10.732 | – | 0.39"]}, "starts_on_the_coarser_mesh_r2SCAN": [{"start": "the potential's lowest", "cut": {"bonds_broken_in_the_cell": "8 W–C of 2.20 Å", "outermost_atoms": "1 W on the upper face and 1 C on the lower", "shape": "the sides interlock by 0.41 Å"}, "work_J_per_m2": 10.37, "ended": "with atoms on other sites"}, {"start": "the rigid cut", "work_J_per_m2": 9.32}, {"start": "the rigid cut", "cut": {"bonds_broken_in_the_cell": "6 W–C of 2.20 Å", "outermost_atoms": "1 W on the upper face and 1 C on the lower", "gap_between_its_atomic_planes_ang": 0.82}, "work_J_per_m2": 9.76}, {"start": "the rigid cut", "cut": {"bonds_broken_in_the_cell": "8 W–C of 2.20 Å", "outermost_atoms": "1 W on the upper face and 1 C on the lower", "shape": "the sides interlock by 0.41 Å"}, "work_J_per_m2": 11.71}, {"start": "the potential's lowest", "work_J_per_m2": 8.55}, {"start": "the potential's lowest", "cut": {"bonds_broken_in_the_cell": "6 W–C of 2.20 Å", "outermost_atoms": "1 W on the upper face and 1 C on the lower", "gap_between_its_atomic_planes_ang": 0.82}, "work_J_per_m2": 8.81}, {"start": "another start's end, with its atoms renumbered", "cut": {"bonds_broken_in_the_cell": "8 W–C of 2.20 Å", "outermost_atoms": "1 W on the upper face and 1 C on the lower", "shape": "the sides interlock by 0.41 Å"}, "work_J_per_m2": 10.37}, {"start": "a trial of moments", "work_J_per_m2": 8.49, "ended": "as the one given"}, {"start": "a trial of moments that has some on C or N", "work_J_per_m2": 8.5}, {"start": "a shake of the best", "work_J_per_m2": 8.49}, {"start": "the potential's lowest", "cells": 2, "cut": "another, which is stepped", "work_J_per_m2": 8.06, "ended": "as the one given"}, {"start": "the potential's lowest", "cells": 2, "work_J_per_m2": 8.26}, {"start": "the potential's lowest", "cells": 2, "work_J_per_m2": 8.27}], "relaxed_slab_r2SCAN": {"work_function_eV": {"upper_face": 4.51, "lower_face": 4.27}, "moment_muB_per_cell": 0.64, "outermost_atoms_of_the_upper_face": [{"element": "C", "depth_ang": 0.0, "moved_outwards_ang": -0.69, "moved_sideways_ang": 1.54, "neighbours_ang": "2 W at 2.092, 2 W at 2.221, 2 C at 2.678", "bader_charge_e": -1.29, "moment_muB": -0.1}, {"element": "W", "depth_ang": 0.21, "moved_outwards_ang": -0.07, "moved_sideways_ang": 1.56, "neighbours_ang": "1 C at 1.895, 2 C at 2.092, 2 C at 2.180", "bader_charge_e": 1.71, "moment_muB": 0.04}, {"element": "C", "depth_ang": 0.55, "moved_outwards_ang": 0.0, "moved_sideways_ang": 0.02, "neighbours_ang": "2 W at 2.169, 2 W at 2.180, 1 W at 2.200", "bader_charge_e": -1.47, "moment_muB": -0.01}, {"element": "W", "depth_ang": 1.15, "moved_outwards_ang": 0.22, "moved_sideways_ang": 0.04, "neighbours_ang": "2 C at 2.169, 2 C at 2.221, 2 C at 2.325, 1 C at 2.359", "bader_charge_e": 1.75, "moment_muB": 0.02}, {"element": "C", "depth_ang": 2.03, "moved_outwards_ang": -0.25, "moved_sideways_ang": 0.07, "neighbours_ang": "1 W at 1.895, 1 W at 2.006, 2 W at 2.106, 1 W at 2.359, 1 C at 2.618, 2 C at 2.678", "bader_charge_e": -1.29, "moment_muB": -0.01}], "outermost_atoms_of_the_lower_face": [{"element": "W", "depth_ang": 0.0, "moved_outwards_ang": -0.15, "moved_sideways_ang": 0.03, "neighbours_ang": "1 C at 2.047, 2 C at 2.155", "bader_charge_e": 0.84, "moment_muB": 0.43}, {"element": "C", "depth_ang": 0.69, "moved_outwards_ang": -0.02, "moved_sideways_ang": 0.03, "neighbours_ang": "2 W at 2.155, 3 W at 2.196", "bader_charge_e": -1.41, "moment_muB": 0.02}, {"element": "W", "depth_ang": 1.07, "moved_outwards_ang": 0.02, "moved_sideways_ang": 0.02, "neighbours_ang": "4 C at 2.195", "bader_charge_e": 1.01, "moment_muB": 0.03}, {"element": "C", "depth_ang": 1.9, "moved_outwards_ang": 0.02, "moved_sideways_ang": 0.03, "neighbours_ang": "1 W at 2.047, 2 W at 2.192, 2 W at 2.208, 1 W at 2.230", "bader_charge_e": -1.39, "moment_muB": -0.01}, {"element": "W", "depth_ang": 2.33, "moved_outwards_ang": -0.01, "moved_sideways_ang": 0.0, "neighbours_ang": "5 C at 2.193, 1 C at 2.230", "bader_charge_e": 1.44, "moment_muB": 0.0}], "structure": {"cell_ang": [[2.912, 0.0, 0.0], [0.0, 5.786, 0.0], [0.0, 0.0, 28.2]], "atoms_ang": ["W 1.456 -2.228 6.398", "C 0.000 -0.798 7.091", "W 2.912 -4.415 7.468", "C 1.456 -3.000 8.294", "W 4.368 -6.600 8.731", "C 2.912 -5.165 9.531", "W 5.824 -8.801 9.953", "C 4.368 -7.373 10.780", "W 7.280 -10.986 11.196", "C 5.824 -9.563 12.017", "W 8.736 -13.189 12.429", "C 7.280 -11.761 13.253", "W 10.192 -15.387 13.665", "C 8.736 -13.959 14.489", "W 11.648 -17.585 14.901", "C 10.192 -16.157 15.725", "W 13.104 -19.783 16.137", "C 11.648 -18.379 16.937", "W 14.559 -21.961 17.371", "C 13.104 -20.573 18.249", "W 16.015 -24.220 18.584", "C 14.559 -22.821 19.183", "W 17.471 -26.418 20.062", "C 16.015 -24.928 20.667", "W 20.383 -29.127 21.006", "C 18.927 -27.638 21.212"]}}, "slab_in_the_wider_cell_r2SCAN": {"cell": "5.79 × 5.82 Å", "sort": "a stepped cut, which shares the atoms otherwise between the sides", "work_function_eV": {"upper_face": 4.34, "lower_face": 4.95}, "outermost_atoms_of_the_upper_face": [{"element": "C", "depth_ang": 0.0, "neighbours_ang": "2 W at 2.121, 2 W at 2.272, 2 C at 2.637", "bader_charge_e": -1.36}, {"element": "W", "depth_ang": 0.22, "neighbours_ang": "1 C at 1.893, 1 C at 2.060, 1 C at 2.121, 1 C at 2.190", "bader_charge_e": 1.39}, {"element": "C", "depth_ang": 0.49, "neighbours_ang": "2 W at 2.151, 2 W at 2.190, 1 W at 2.280", "bader_charge_e": -1.52}, {"element": "C", "depth_ang": 0.56, "neighbours_ang": "2 W at 2.060, 2 W at 2.174, 1 W at 2.193", "bader_charge_e": -1.4}, {"element": "W", "depth_ang": 1.23, "neighbours_ang": "1 C at 2.151, 1 C at 2.174, 1 C at 2.255, 2 C at 2.273, 1 C at 2.284", "bader_charge_e": 1.54}], "outermost_atoms_of_the_lower_face": [{"element": "C", "depth_ang": 0.0, "neighbours_ang": "2 W at 1.979, 1 W at 2.147", "bader_charge_e": -1.27}, {"element": "W", "depth_ang": 0.74, "neighbours_ang": "1 C at 1.979, 1 C at 2.063, 1 C at 2.216, 1 C at 2.264", "bader_charge_e": 1.25}, {"element": "C", "depth_ang": 1.44, "neighbours_ang": "1 W at 2.103, 2 W at 2.195, 2 W at 2.263", "bader_charge_e": -1.37}, {"element": "C", "depth_ang": 1.48, "neighbours_ang": "1 W at 2.107, 2 W at 2.178, 2 W at 2.217", "bader_charge_e": -1.44}, {"element": "W", "depth_ang": 1.78, "neighbours_ang": "1 C at 2.103, 1 C at 2.147, 3 C at 2.241", "bader_charge_e": 1.36}], "structure": {"cell_ang": [[0.0, 5.786, 0.0], [-5.824, 0.0, 0.0], [0.0, 0.0, 28.6]], "atoms_ang": ["W 2.994 -4.451 6.790", "W 5.742 -4.451 6.790", "C 1.456 0.337 6.046", "C 4.368 -2.874 7.525", "W 4.367 -6.592 7.929", "W 7.280 -6.654 7.823", "C 1.456 -2.944 7.488", "C 5.831 -5.190 8.714", "W 5.829 -8.788 9.135", "W 8.730 -8.788 9.135", "C 2.904 -5.190 8.714", "C 7.279 -7.361 9.943", "W 7.280 -10.995 10.359", "W 10.191 -10.991 10.370", "C 4.368 -7.355 9.960", "C 8.734 -9.566 11.195", "W 8.733 -13.185 11.607", "W 11.649 -13.185 11.608", "C 5.825 -9.567 11.195", "C 10.191 -11.761 12.429", "W 10.191 -15.387 12.841", "W 13.103 -15.387 12.841", "C 7.280 -11.761 12.429", "C 11.647 -13.959 13.665", "W 11.647 -17.585 14.077", "W 14.559 -17.585 14.077", "C 8.735 -13.959 13.665", "C 13.103 -16.157 14.901", "W 13.103 -19.783 15.313", "W 16.015 -19.783 15.313", "C 10.191 -16.157 14.901", "C 14.559 -18.355 16.137", "W 14.559 -21.977 16.552", "W 17.471 -21.982 16.553", "C 11.647 -18.355 16.137", "C 16.017 -20.568 17.354", "W 16.010 -24.167 17.780", "W 18.931 -24.167 17.780", "C 13.101 -20.568 17.354", "C 17.471 -22.765 18.669", "W 17.471 -26.412 19.001", "W 20.382 -26.393 18.997", "C 14.559 -22.760 18.656", "C 18.886 -24.981 19.642", "W 18.950 -28.611 20.396", "W 21.815 -28.612 20.396", "C 16.056 -24.981 19.642", "C 20.383 -27.119 21.066", "W 18.969 -31.445 21.407", "W 21.795 -31.445 21.407", "C 17.471 -27.232 21.128", "C 20.383 -29.878 21.622"]}}, "notes_on_the_results": {"doubts": ["From either of two starts, a single point for PBEsol's value kept under half the moments of the state that it repeats, so it may be another magnetic state's.", "From either of two starts, a single point for RPBE's value kept under half the moments of the state that it repeats, so it may be another magnetic state's.", "r²SCAN gave the host's atoms at the faces moments of up to 0.43 μB, though the crystal isn't a magnet. It tends to overstate metals' magnetism."]}, "run_times": ["r²SCAN relaxation of the crystal, in VASP (2 atoms): 256 s on 16 vCPUs (AMD EPYC).", "a search of cuts and their faces on the learned potential PET-MAD (26 atoms): 604 s on 16 vCPUs (AMD EPYC).", "r²SCAN relaxation of a slab, in VASP, 14 runs (26 to 52 atoms): 693 to 6,200 s each on 32 vCPUs (AMD EPYC, Intel Xeon).", "r²SCAN relaxation of a slab, from a shake, in VASP (26 atoms): 5,765 s on 32 vCPUs (AMD EPYC).", "r²SCAN single point of a slab, in VASP, 8 runs (26 to 52 atoms): 460 to 7,995 s each on 32 vCPUs (AMD EPYC, Intel Xeon).", "r²SCAN single point of the closed cell, in VASP (26 atoms): 1,130 s on 32 vCPUs (AMD EPYC).", "r²SCAN single point of a partly opened cut, in VASP, 11 runs (26 atoms): 959 to 11,863 s each on 32 vCPUs (AMD EPYC, Intel Xeon).", "PBEsol relaxation of the crystal, in VASP (2 atoms): 64 s on 16 vCPUs (AMD EPYC).", "PBEsol single point of the closed cell, in VASP (26 atoms): 565 s on 32 vCPUs (AMD EPYC).", "PBEsol single point of a slab, in VASP, 7 runs (26 to 52 atoms): 873 to 7,199 s each on 32 vCPUs (AMD EPYC, Intel Xeon).", "PBEsol single point of a partly opened cut, in VASP (26 atoms): 910 s on 32 vCPUs (Intel Xeon).", "RPBE relaxation of the crystal, in VASP (2 atoms): 47 s on 16 vCPUs (AMD EPYC).", "RPBE single point of the closed cell, in VASP (26 atoms): 512 s on 32 vCPUs (AMD EPYC).", "RPBE single point of a slab, in VASP, 7 runs (26 to 52 atoms): 1,184 to 9,549 s each on 32 vCPUs (AMD EPYC, Intel Xeon).", "RPBE single point of a partly opened cut, in VASP (26 atoms): 615 s on 32 vCPUs (Intel Xeon).", "r²SCAN+rVV10 single point of the closed cell, in VASP (26 atoms): 872 s on 32 vCPUs (Intel Xeon).", "r²SCAN+rVV10 single point of a slab, in VASP, 5 runs (26 to 52 atoms): 2,853 to 7,753 s each on 32 vCPUs (AMD EPYC, Intel Xeon).", "r²SCAN+rVV10 single point of a partly opened cut, in VASP (26 atoms): 1,041 s on 32 vCPUs (AMD EPYC).", "a search of faces in a wider cell on the learned potential PET-MAD, 6 runs (52 atoms): 557 to 1,776 s each on 16 vCPUs (AMD EPYC, Intel Xeon).", "r²SCAN trial of moments, in VASP, 2 runs (52 atoms): 4,266 to 5,849 s each on 32 vCPUs (AMD EPYC).", "r²SCAN phonons and stiffness of the unstrained crystal, in VASP (32 atoms): 1,684 s on 32 vCPUs (Intel Xeon)."]}